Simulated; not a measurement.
{"formula": "ZnCr2S4", "space_group": "Fd-3m", "property": "the electronic and static permittivities, Born charges and optical vibrations at Γ", "method": {"name": "the dielectric response, starting from the crystal as relaxed in RPBE", "program": "our DFT code", "run_in": "RPBE", "as_run": ["Our DFT code calculated the response to a field and the vibrations at Γ by perturbation theory in RPBE, for the relaxed crystal, in its magnetic order and averaged over that order's domains. The k-mesh may be coarse for the vibrations. It wasn't refined further, since a small error in their forces would change the static permittivity by under 4%."], "by_quantity": ["birefringence: RPBE, of the electrons alone, at long wavelengths; in size", "refractive index: RPBE, of the electrons alone, at long wavelengths"], "in_general": "Perturbation theory gives the electronic permittivity and, except in most magnets, the Born charges. Where it can't take the ground state's functional, another stands in. Harmonic vibrations give the ions' part. Against measurements, r²SCAN's electronic permittivity was typically 5% off (HSE06's 2%), at worst 31% high or 66% low, and the top frequency 3%. Across 120 crystals, r²SCAN's static permittivity was typically 4% off below 20, and 21% above. Our DFT code gives the electrons' response and force constants. A repeat uses VASP. Our own scripts take slopes where runs give only forces or Berry phases, impose symmetry and sum rules, find the modes, and apply Gonze and Lee's formulas.", "caveats": ["In our tests r²SCAN's ε∞ was 7% above measurement in GaAs, but 29% in Cu₂O, whose band edge has d states."]}, "caution": "Some of these results are doubtful; see the notes after them.", "values": {"electronic_permittivity": 9.9, "static_permittivity": 13.0, "refractive_index": 3.146, "birefringence": 0, "lowest_optical_vibration_at_Γ_in_cm⁻¹": 114, "highest_vibration_at_Γ_without_the_longitudinal_shift_in_cm⁻¹": 356, "highest_vibration_at_Γ_with_the_longitudinal_shift_in_cm⁻¹": 360}, "structure": {"origin_choice": 2, "cell": {"a": 10.13}, "sites": [["Zn", "8a", 0.125, 0.125, 0.125], ["Cr", "16d", 0.5, 0.5, 0.5], ["S", "32e", 0.2605, 0.2605, 0.2605]], "relaxed_in": "RPBE", "starting_structure": "a measured one from the Crystallography Open Database"}, "notes_on_the_results": {"notes": ["Our DFT code calculated the response to a field and the vibrations at Γ by perturbation theory in RPBE, for the relaxed crystal, in its magnetic order and averaged over that order's domains. The k-mesh may be coarse for the vibrations. It wasn't refined further, since a small error in their forces would change the static permittivity by under 4%.", "Electronic permittivity ε∞, with the ions held: 9.90. Well below the gap and above the vibrations, the mean gives a refractive index of 3.146. In RPBE, whose gaps are usually too narrow, the least direct gap is only 1.17 eV, so the index and the figures that follow from it may be too large. In our tests r²SCAN's ε∞ was 7% above measurement in GaAs, but 29% in Cu₂O, whose band edge has d states.", "Born charges in e, as means over directions: Zn +2.31, Cr +2.16 (principal values +1.45, +1.45 and +3.58), S −1.66.", "Static permittivity, with the ions free and the cell held: 13.0. Of the 3.09 that the ions add to the mean, 1.81 comes from the vibration at 307 cm⁻¹ (kinetic energy 51% Cr and 49% S), 0.50 from that at 114 cm⁻¹ (51% Zn, 27% Cr and 22% S) and 0.39 from that at 346 cm⁻¹ (61% S and 38% Cr). The polar vibrations' mean frequency, weighted by what each adds and taken over inverse squares, is 212 cm⁻¹.", "Optical vibrations at Γ, without the longitudinal shift, in cm⁻¹: 114* (×3), 123 (×3), 134 (×3), 191 (×2), 225* (×3), 229 (×3), 241 (×2), 266, 270 (×3), 283 (×3), 286 (×2), 307* (×3), 318 (×3), 346* (×3), 348, 356. Those marked * are infrared-active. The lowest one's kinetic energy is 51% Zn, 27% Cr and 22% S, and the highest one's 100% S. With the field that a long polar wave brings, the highest frequency in any direction is 360 cm⁻¹, and that vibration's kinetic energy is 59% S and 38% Cr."], "on_the_method": {"caveats": ["In RPBE, whose gaps are usually too narrow, the least direct gap is only 1.17 eV, so the index and the figures that follow from it may be too large."]}}, "run_times": {"this_calculation": ["Our DFT code, RPBE DFPT Γ-point phonons, permittivity and Born charges with their ground state (28 atoms, 75 k-points, 384-point k-mesh for the field's response in a reduced basis, spin-polarised): 26 min on 32 vCPUs (AMD EPYC)."]}}